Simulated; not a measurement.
{"formula": "RhTeS", "space_group": "P2_1/c", "property": "orbital make-up of the electronic states", "method": {"name": "r²SCAN, with Löwdin's projections of the states", "program": "our DFT code", "known_error": "In our tests on 61 crystals, our DFT code and VASP agreed within 0.05 eV on a centre and 1 point on a share nine times in ten, but another choice of orbitals often changes a share by 10 to 60% of itself, and typically moves a centre by 0.1 eV, or by 0.3 for an early metal's d and 0.7 for a metal's p."}, "notes": ["Our DFT code projects the states on free atoms' orbitals, made orthogonal by Löwdin's method, and our own script averages over energy, so counts and shares are approximate.", "A shell's centre is the mean energy of the middle 80% of its filled states, over all its element's atoms, and its marks are the means around their 10% and 90% points. Its count includes its share of the bonds, so a formally empty shell has one too.", "Energies are from the Fermi level, and states are counted down to −12 eV, or −17 for Te 5s, Te 5p and S 3p. A shell may have gaps between its marks, so its centre is a mean and needn't be a level. Weight in a distant band can pull a mark far out, and the centre too.", "Densities of states are of both spins, and are converged to about 5%, except beside narrow peaks and in dips. Those at the Fermi level are averaged over about 0.1 eV, so beside a steep edge they take in its tail.", "The rest of the states lies in shells that aren't named, such as most elements' outer s, or in no orbital, as between the atoms. Most metals' empty p shells aren't projected on, so their neighbours' counts and shares take in part of that weight.", "These states are calculated without spin–orbit coupling, which would split Te 5p."], "values": {"filled_shells": {"Rh 4d": {"electrons_per_atom": 8.1, "centre_eV": -3.38, "lower_mark_eV": -5.9, "upper_mark_eV": -1.6}, "Te 5s": {"electrons_per_atom": 1.8, "centre_eV": -12.43, "lower_mark_eV": -14.1, "upper_mark_eV": -7.9}, "Te 5p": {"electrons_per_atom": 3.9, "centre_eV": -4.46, "lower_mark_eV": -7.2, "upper_mark_eV": -1.6}, "S 3p": {"electrons_per_atom": 4.4, "centre_eV": -4.81, "lower_mark_eV": -6.8, "upper_mark_eV": -1.8}}, "states_at_the_fermi_level_per_eV_per_atom": 0.67, "mean_states_per_eV_per_atom_in_ranges_from_the_fermi_level": {"−1.5 to 0 eV": 0.25, "−0.3 to 0 eV": 0.61, "0 to 0.3 eV": 0.73, "0 to 1.5 eV": 0.68}, "shares_at_the_fermi_level_percent": {"Rh 4d": 39, "S 3p": 26, "Te 5p": 22, "Te 5s": 5, "the rest": 7}, "states_at_the_fermi_level_per_eV_per_atom_of_its_element": {"Rh 4d": 0.79, "Te 5s": 0.1, "Te 5p": 0.45, "S 3p": 0.53}}, "structure": {"cell": {"a": 6.523, "b": 6.035, "c": 6.373, "beta": 106.83}, "sites": [["Rh", "4e", 0.2295, 0.0169, 0.2461], ["Te", "4e", 0.3558, 0.6245, 0.1558], ["S", "4e", 0.1318, 0.1285, 0.8643]], "relaxed_in": "r²SCAN", "starting_structure": "a calculated one from the Alexandria database"}, "ground_state": {"method": "r²SCAN", "program": "our DFT code", "energy_above_hull_meV_per_atom": 106, "magnetic_order": "none"}, "notes_on_the_results": {"notes": ["Within 1.5 eV of the Fermi level the density of states, per eV and atom and averaged over about 0.1 eV, is highest (0.79) at +0.35 eV. Unaveraged, it is under 0.002, as in a gap or a very light band, from about −1.18 to −0.98 eV."]}, "run_times": {"this_property": ["Our DFT code, r²SCAN single point with density of states (12 atoms, 6×6×6 k-mesh, 11×11×11 k-mesh for the density of states): 74 s on 16 vCPUs (Intel Xeon)."]}}